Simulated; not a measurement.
{"material": "P6₃/mmc Ti₃AlC₂(0001) on I4/mcm V₅Si₃(101)", "family": "joints between two conductors", "design": {"substrate": "V5Si3", "film": "Ti3AlC2", "fit": 1}, "method": "One abrupt interface between two stoichiometric slabs in vacuum, at 0 K, with the film strained to the substrate. Each crystal was relaxed beforehand in r²SCAN+rVV10 in VASP. The learned potential PET-MAD ranked its faces and endings, and with D3 chose the arrangement, and but for a ferromagnet set the film's thinning and inner displacements and each slab's far face, which DFT holds as they are. r²SCAN+rVV10 in our DFT code (PAW, 480 eV, dipole correction) relaxed up to 6 Å on each side of the interface, and the same atoms of each slab alone, for up to three pairs of endings. The values are those of the pair with the highest work of separation less what its two cuts cost in the potential.", "check_against_measurements": {"summary": "The works were compared with published values for 30 pairs. The 6 pairs of solid elements, whose values rest on estimated surface energies, were 0.27 J/m² off (root mean square), but the 24 of a metal on a carbide, nitride or boride, mostly measured as liquid drops and then raised by 28% (the median by which the solid metals' calculated surface energies exceed their liquids' measured surface tensions), were 1.3 J/m² too high on average, and their differences hardly beat predicting none (1.15 against 1.26 J/m²). The work functions of 41 faces, nearly all of elements, were 0.31 eV off, and 0.11 eV too low on average. Works between other compounds, and the distance, are unchecked. About a fifth of the library was added after this comparison: most of its magnets, ordered alloys and semimetals, every crystal of over 24 atoms, and those with Pr, Nd or a noble gas.", "properties": {"work of separation": {"bar": "missed, with an error in a change of 1.18 J/m², against a bar of 0.45 and 1.44 for predicting no change", "least_change_taken_as_resolved": "1.45 J/m²"}, "contact potential": {"bar": "missed, with an error in a change of 0.41 eV, against a bar of 0.30 and 0.82 for predicting no change", "least_change_taken_as_resolved": "0.45 eV"}}}, "known_limit": "Where a line on other endings gives only their values, their warnings weren't printed. Such an ending may have a field, charge in its bands, next to no gap or rearranged atoms, as about half of those in a test of junctions did.", "warnings": ["Nothing tests whether the two crystals would react, or whether this interface could be grown. Other faces, endings or oxygen contents can give very different values."], "substrate": {"formula": "V5Si3", "space_group": "I4/mcm", "lattice_lengths_A": [9.34, 9.34, 4.69], "face": "(101)", "cells_in_the_ending": 1, "outer_planes_before_relaxing": "V, VSi at 0.5 Å, V₂Si at 0.8 Å, Si at 1.1 Å", "bare_work_function_eV": 4.35}, "film": {"formula": "Ti3AlC2", "space_group": "P6_3/mmc", "lattice_lengths_A": [3.067, 3.067, 18.604], "face": "(0001)", "cells_in_the_ending": 1, "outer_planes_before_relaxing": "Ti, C at 1.1 Å, Ti at 2.4 Å", "bare_work_function_eV": 4.81}, "fit": "12 cells of Ti₃AlC₂(0001) on 2 of V₅Si₃(101), with [1-210] along [010], in 97.6 Å² and 240 atoms; the film is strained by +1.5% and −1.6% in the plane and +0.2% along its normal", "values": {"work_of_separation_J_per_m2": 4.22, "shortest_distance_across_A": 2.46, "contact_potential_eV": 0.46}, "standard_errors": {"work_of_separation_J_per_m2": 0.04, "contact_potential_eV": 0.01, "shortest_distance_across_A": 0.01}, "definitions": {"work_of_separation_J_per_m2": "The energy to part the interface into two relaxed slabs, with the film still strained.", "shortest_distance_across_A": "The shortest distance between an atom of the substrate and one of the film.", "contact_potential_eV": "The film's work function less the substrate's, on the bare faces that join.", "standard_errors": "Rough allowances for tied endings, a field in a slab or charge in r²SCAN's bands. They aren't statistical, and leave out the method's own error."}, "search": ["the learned potential PET-MAD, with D3's dispersion, relaxed 96 placings of 6 pairs of endings, and has a work of separation of 4.81 J/m² for this one", "V₅Si₃ ends, before relaxing and in one cell of its face, in V, VSi at 0.5 Å, V₂Si at 0.8 Å, Si at 1.1 Å", "Ti₃AlC₂ ends, before relaxing and in one cell of its face, in Ti, C at 1.1 Å, Ti at 2.4 Å"], "other_endings": ["in the same DFT with V₅Si₃ ending in VSi, V₂Si at 0.4 Å, Si at 0.7 Å, V at 1.1 Å, which ranks 0.08 J/m² behind: contact potential +0.49 eV and work of separation 4.31 J/m²", "in the same DFT with V₅Si₃ ending in V, V at 0.6 Å, VSi at 1.1 Å, V₂Si at 1.4 Å, which ranks 0.38 J/m² behind: contact potential +0.97 eV and work of separation 4.02 J/m²", "another pair of endings ties with the first, in this ranking or in the potential's alone, so its values could have come first"], "bonding": "shortest distance across 2.46 Å (Ti–V, the film's atom first); contacts within 1.17 times their covalent radii and 0.7 Å of both atoms' shortest: Ti–V 20.5 per nm² at 2.46–3.39 Å, Ti–Si 15.4 per nm² at 2.49–3.03 Å", "structure": {"cell_A": [[-6.224, 6.964, 0.0], [-7.793, -6.964, 0.0], [0.0, 0.0, 43.2]], "symbols": "V Si V V Si V Si V V Si V V Si V Si V V Si V V Si V Si V V Si V V Si V Si V V Si V V Si V Si V V Si V V Si V Si V V Si V V Si V Si V V Si V V Si V Si V V Si V V Si V Si V V Si V V Si V Si V V Si V V Si V Si V V Si V V Si V Si V Al Ti C Ti C Ti Al Ti C Ti C Ti Al Ti C Ti C Ti Al Ti C Ti C Ti Al Ti C Ti C Ti Al Ti C Ti C Ti Al Ti C Ti C Ti Al Ti C Ti C Ti Al Ti C Ti C Ti Al Ti C Ti C Ti Al Ti C Ti C Ti Al Ti C Ti C Ti Al Ti C Ti C Ti Al Ti C Ti C Ti Al Ti C Ti C Ti Al Ti C Ti C Ti Al Ti C Ti C Ti Al Ti C Ti C Ti Al Ti C Ti C Ti Al Ti C Ti C Ti Al Ti C Ti C Ti Al Ti C Ti C Ti Al Ti C Ti C Ti Al Ti C Ti C Ti", "substrate_atoms": 96, "positions_from_the_learned_potential_A": [[-8.28, -4.0, 6.89], [-4.2, 0.44, 7.09], [-9.23, -1.07, 7.35], [-6.64, 0.53, 7.27], [-10.57, -3.15, 7.08], [-5.05, 2.7, 7.62], [-6.19, 4.93, 7.52], [-2.17, 1.51, 8.04], [-11.8, -1.52, 8.55], [-7.81, -4.91, 9.17], [-9.02, -2.74, 9.18], [-7.38, -0.35, 9.29], [-3.43, 3.17, 9.36], [-4.81, 1.04, 9.55], [-9.86, -0.47, 9.75], [-5.71, 3.94, 10.05], [-2.02, 1.64, 10.76], [-12.7, -0.92, 11.08], [-10.73, -2.38, 11.36], [-8.15, -1.03, 11.45], [-4.26, 2.48, 11.46], [-6.52, 1.37, 11.59], [-8.55, -3.46, 11.8], [-3.72, 0.12, 12.18], [-5.59, 4.08, 12.8], [-1.55, 0.7, 13.21], [-2.79, 2.85, 13.43], [-8.98, -1.74, 13.55], [-5.04, 1.73, 13.55], [-13.37, -0.37, 13.63], [-11.42, -1.85, 13.95], [-8.06, -4.41, 14.23], [-3.59, 0.26, 14.94], [-6.45, 4.66, 15.24], [-4.52, 3.15, 15.49], [-9.75, -2.4, 15.74], [-5.88, 1.03, 15.65], [-8.07, -0.01, 15.77], [-2.28, 2.16, 15.83], [-12.33, -1.32, 16.5], [-7.87, -4.26, 16.89], [-10.25, -0.87, 17.69], [-4.27, 1.32, 17.45], [-10.53, -3.38, 17.82], [-6.62, 0.35, 17.95], [-7.94, -1.77, 17.67], [-5.25, 3.6, 17.91], [-1.76, 1.04, 17.98], [-7.5, 2.96, 6.89], [-11.2, 0.44, 7.09], [-2.22, -1.07, 7.35], [-7.42, -6.43, 7.27], [-3.56, -3.15, 7.08], [-5.83, -4.27, 7.62], [-6.98, -2.04, 7.52], [-9.17, 1.51, 8.04], [-4.79, -1.52, 8.55], [-7.03, 2.05, 9.17], [-8.24, 4.22, 9.18], [-6.59, 6.62, 9.29], [-10.44, 3.17, 9.36], [-11.82, 1.04, 9.55], [-2.85, -0.47, 9.75], [-6.49, -3.02, 10.05], [-9.03, 1.64, 10.76], [-5.7, -0.92, 11.08], [-3.72, -2.38, 11.36], [-7.36, 5.93, 11.45], [-5.05, -4.49, 11.46], [-7.31, -5.6, 11.59], [-7.77, 3.51, 11.8], [-10.73, 0.12, 12.18], [-6.37, -2.88, 12.8], [-8.57, 0.68, 13.23], [-9.8, 2.85, 13.39], [-1.93, -1.72, 13.51], [-12.03, 1.73, 13.55], [-6.38, -0.38, 13.64], [-4.39, -1.83, 13.88], [-7.28, 2.55, 14.22], [-10.6, 0.22, 15.01], [-7.29, -2.29, 15.24], [-5.32, -3.76, 15.46], [-8.92, 4.52, 15.59], [-12.85, 1.0, 15.63], [-1.05, -0.02, 15.76], [-9.33, 2.16, 15.75], [-5.32, -1.25, 16.41], [-7.22, 2.65, 16.93], [-3.1, -0.8, 17.28], [-11.34, 1.53, 17.45], [-9.59, 3.74, 17.7], [-13.47, 0.42, 17.92], [-7.11, 5.29, 17.7], [-5.85, -3.16, 17.93], [-9.0, 1.18, 17.9], [-6.65, 0.28, 36.31], [-6.25, -1.45, 34.07], [-4.95, -0.29, 32.98], [-6.64, 0.3, 31.7], [-6.25, -1.45, 30.41], [-4.94, -0.28, 29.33], [-6.63, 0.3, 27.04], [-4.95, -0.29, 24.76], [-6.25, -1.46, 23.68], [-6.61, 0.28, 22.4], [-4.93, -0.28, 21.03], [-6.25, -1.45, 19.96], [-10.55, -3.2, 36.31], [-2.36, 2.03, 34.07], [-8.85, -3.77, 32.98], [-10.53, -3.19, 31.7], [-2.35, 2.04, 30.41], [-8.84, -3.76, 29.33], [-10.52, -3.18, 27.04], [-8.85, -3.77, 24.76], [-2.36, 2.03, 23.69], [-10.53, -3.18, 22.42], [-8.83, -3.77, 21.11], [-2.42, 2.08, 20.13], [-3.67, 0.86, 36.31], [-3.27, -0.87, 34.07], [-1.96, 0.29, 32.98], [-3.65, 0.88, 31.7], [-3.26, -0.86, 30.41], [-1.96, 0.3, 29.33], [-3.64, 0.88, 27.04], [-1.97, 0.29, 24.76], [-3.28, -0.88, 23.68], [-3.67, 0.86, 22.4], [-2.01, 0.29, 21.15], [-3.22, -0.87, 19.93], [-4.58, -2.04, 36.31], [-10.4, 3.19, 34.07], [-9.1, 4.36, 32.98], [-4.56, -2.03, 31.7], [-10.39, 3.2, 30.41], [-9.09, 4.36, 29.33], [-4.55, -2.02, 27.04], [-9.1, 4.36, 24.76], [-10.41, 3.19, 23.68], [-4.57, -2.03, 22.34], [-9.11, 4.34, 21.06], [-10.44, 3.1, 20.02], [-7.56, -2.62, 36.31], [-7.16, -4.35, 34.07], [-5.86, -3.19, 32.98], [-7.55, -2.61, 31.7], [-7.16, -4.35, 30.41], [-5.85, -3.18, 29.33], [-7.54, -2.6, 27.04], [-5.86, -3.19, 24.76], [-7.16, -4.36, 23.69], [-7.53, -2.63, 22.37], [-5.9, -3.21, 21.07], [-7.24, -4.4, 19.85], [-8.47, -5.53, 36.31], [-6.5, 6.68, 34.07], [-12.99, 0.87, 32.98], [-8.46, -5.51, 31.7], [-6.5, 6.68, 30.41], [-12.99, 0.88, 29.33], [-8.45, -5.5, 27.04], [-13.0, 0.87, 24.76], [-6.51, 6.67, 23.69], [-8.46, -5.5, 22.39], [-13.01, 0.88, 21.1], [-6.57, 6.64, 20.15], [-7.81, 5.5, 36.31], [-7.42, 3.78, 34.07], [-6.11, 4.94, 32.98], [-7.8, 5.52, 31.7], [-7.41, 3.78, 30.41], [-6.11, 4.94, 29.33], [-7.79, 5.53, 27.04], [-6.11, 4.94, 24.76], [-7.43, 3.77, 23.69], [-7.84, 5.49, 22.39], [-6.14, 4.91, 21.15], [-7.42, 3.74, 19.94], [-8.73, 2.6, 36.31], [-8.33, 0.87, 34.07], [-7.02, 2.04, 32.98], [-8.71, 2.62, 31.7], [-8.32, 0.88, 30.41], [-7.02, 2.04, 29.33], [-8.7, 2.62, 27.04], [-7.03, 2.03, 24.76], [-8.32, 0.87, 23.69], [-8.73, 2.62, 22.39], [-7.01, 2.05, 21.12], [-8.26, 0.8, 20.16], [-11.71, 2.02, 36.31], [-11.31, 0.29, 34.07], [-10.01, 1.46, 32.98], [-11.7, 2.04, 31.7], [-11.31, 0.3, 30.41], [-10.0, 1.46, 29.33], [-11.69, 2.04, 27.04], [-10.01, 1.45, 24.76], [-11.31, 0.29, 23.69], [-11.72, 2.03, 22.36], [-10.02, 1.4, 21.13], [-11.33, 0.29, 19.97], [-12.62, -0.88, 36.31], [-4.43, 4.36, 34.07], [-10.92, -1.45, 32.98], [-12.61, -0.86, 31.7], [-4.42, 4.36, 30.41], [-10.91, -1.44, 29.33], [-12.6, -0.86, 27.04], [-10.92, -1.45, 24.76], [-4.43, 4.36, 23.7], [-12.62, -0.85, 22.41], [-10.92, -1.42, 21.14], [-4.42, 4.42, 20.09], [-5.74, 3.18, 36.31], [-5.34, 1.45, 34.07], [-4.04, 2.62, 32.98], [-5.72, 3.2, 31.7], [-5.33, 1.46, 30.41], [-4.03, 2.62, 29.33], [-5.72, 3.2, 27.04], [-4.04, 2.62, 24.76], [-5.34, 1.45, 23.69], [-5.75, 3.21, 22.41], [-4.08, 2.66, 21.16], [-5.35, 1.52, 19.99], [-9.64, -0.3, 36.31], [-9.24, -2.03, 34.07], [-7.93, -0.87, 32.98], [-9.62, -0.28, 31.7], [-9.23, -2.03, 30.41], [-7.93, -0.86, 29.33], [-9.61, -0.28, 27.04], [-7.94, -0.87, 24.76], [-9.23, -2.03, 23.7], [-9.63, -0.29, 22.42], [-7.91, -0.92, 21.15], [-9.27, -2.03, 20.03]], "relaxed_positions_A": [[-8.28, -4.0, 6.89], [-4.2, 0.44, 7.09], [-9.23, -1.07, 7.35], [-6.64, 0.53, 7.27], [-10.57, -3.15, 7.08], [-5.05, 2.7, 7.62], [-6.19, 4.93, 7.52], [-2.17, 1.51, 8.04], [-11.8, -1.52, 8.55], [-7.81, -4.91, 9.17], [-9.02, -2.74, 9.18], [-7.38, -0.35, 9.29], [-3.43, 3.17, 9.36], [-4.81, 1.04, 9.55], [-9.86, -0.47, 9.75], [-5.71, 3.94, 10.05], [-2.02, 1.64, 10.76], [-12.7, -0.92, 11.08], [-10.73, -2.38, 11.36], [-8.15, -1.03, 11.45], [-4.26, 2.48, 11.46], [-6.52, 1.37, 11.59], [-8.55, -3.46, 11.8], [-3.72, 0.12, 12.18], [-5.59, 4.08, 12.8], [-1.55, 0.68, 13.23], [-2.79, 2.84, 13.43], [-8.97, -1.75, 13.55], [-5.03, 1.74, 13.56], [-13.37, -0.38, 13.64], [-11.41, -1.86, 13.95], [-8.04, -4.41, 14.25], [-3.59, 0.25, 14.94], [-6.48, 4.65, 15.25], [-4.53, 3.16, 15.53], [-9.74, -2.39, 15.76], [-5.86, 1.05, 15.68], [-8.03, -0.01, 15.75], [-2.28, 2.16, 15.82], [-12.38, -1.34, 16.48], [-7.89, -4.28, 16.9], [-10.38, -0.97, 17.8], [-4.29, 1.33, 17.5], [-10.52, -3.43, 17.84], [-6.6, 0.33, 18.0], [-7.99, -1.73, 17.69], [-5.28, 3.6, 17.95], [-1.8, 1.05, 17.98], [-7.5, 2.96, 6.89], [-11.2, 0.44, 7.09], [-2.22, -1.07, 7.35], [-7.42, -6.43, 7.27], [-3.56, -3.15, 7.08], [-5.83, -4.27, 7.62], [-6.98, -2.04, 7.52], [-9.17, 1.51, 8.04], [-4.79, -1.52, 8.55], [-7.03, 2.05, 9.17], [-8.24, 4.22, 9.18], [-6.59, 6.62, 9.29], [-10.44, 3.17, 9.36], [-11.82, 1.04, 9.55], [-2.85, -0.47, 9.75], [-6.49, -3.02, 10.05], [-9.03, 1.64, 10.76], [-5.7, -0.92, 11.08], [-3.72, -2.38, 11.36], [-7.36, 5.93, 11.45], [-5.05, -4.49, 11.46], [-7.31, -5.6, 11.59], [-7.77, 3.51, 11.8], [-10.73, 0.12, 12.18], [-6.37, -2.88, 12.8], [-8.57, 0.68, 13.24], [-9.79, 2.85, 13.4], [-1.93, -1.75, 13.53], [-12.02, 1.72, 13.57], [-6.37, -0.37, 13.65], [-4.4, -1.84, 13.9], [-7.27, 2.55, 14.24], [-10.6, 0.21, 15.02], [-7.28, -2.3, 15.24], [-5.31, -3.78, 15.52], [-8.95, 4.51, 15.63], [-12.85, 1.0, 15.67], [-1.05, -0.04, 15.78], [-9.31, 2.14, 15.75], [-5.33, -1.25, 16.39], [-7.26, 2.61, 17.0], [-3.14, -0.81, 17.31], [-11.36, 1.54, 17.52], [-9.61, 3.7, 17.71], [-13.49, 0.41, 17.95], [-7.14, 5.31, 17.73], [-5.88, -3.13, 17.97], [-8.98, 0.93, 17.81], [-6.67, 0.29, 36.39], [-6.27, -1.43, 34.14], [-4.97, -0.27, 33.06], [-6.66, 0.31, 31.78], [-6.27, -1.43, 30.49], [-4.96, -0.27, 29.41], [-6.65, 0.32, 27.12], [-4.97, -0.27, 24.84], [-6.27, -1.44, 23.75], [-6.64, 0.3, 22.46], [-4.95, -0.27, 21.11], [-6.28, -1.43, 20.04], [-10.57, -3.19, 36.39], [-2.37, 2.05, 34.14], [-8.86, -3.75, 33.06], [-10.55, -3.17, 31.78], [-2.37, 2.05, 30.49], [-8.86, -3.75, 29.41], [-10.54, -3.17, 27.12], [-8.87, -3.76, 24.84], [-2.38, 2.05, 23.76], [-10.55, -3.16, 22.49], [-8.86, -3.75, 21.18], [-2.42, 2.07, 20.17], [-3.68, 0.87, 36.39], [-3.29, -0.85, 34.14], [-1.98, 0.31, 33.06], [-3.67, 0.89, 31.78], [-3.28, -0.85, 30.49], [-1.98, 0.31, 29.41], [-3.66, 0.9, 27.12], [-1.99, 0.31, 24.84], [-3.29, -0.86, 23.76], [-3.69, 0.87, 22.47], [-2.02, 0.3, 21.22], [-3.23, -0.86, 20.02], [-4.6, -2.03, 36.39], [-10.42, 3.21, 34.14], [-9.12, 4.37, 33.06], [-4.58, -2.01, 31.78], [-10.41, 3.21, 30.49], [-9.11, 4.38, 29.41], [-4.57, -2.01, 27.12], [-9.12, 4.37, 24.84], [-10.43, 3.21, 23.75], [-4.58, -2.02, 22.42], [-9.13, 4.35, 21.14], [-10.45, 3.12, 20.09], [-7.58, -2.61, 36.39], [-7.18, -4.34, 34.14], [-5.88, -3.17, 33.06], [-7.57, -2.59, 31.78], [-7.18, -4.33, 30.49], [-5.87, -3.17, 29.41], [-7.56, -2.59, 27.12], [-5.88, -3.18, 24.84], [-7.18, -4.34, 23.76], [-7.56, -2.61, 22.44], [-5.9, -3.19, 21.14], [-7.23, -4.38, 19.97], [-8.49, -5.51, 36.39], [-6.52, 6.69, 34.14], [-13.01, 0.89, 33.06], [-8.48, -5.49, 31.78], [-6.52, 6.69, 30.49], [-13.01, 0.89, 29.41], [-8.47, -5.49, 27.12], [-13.02, 0.89, 24.84], [-6.53, 6.69, 23.77], [-8.48, -5.49, 22.47], [-13.03, 0.89, 21.18], [-6.59, 6.66, 20.2], [-7.83, 5.52, 36.39], [-7.44, 3.79, 34.14], [-6.13, 4.95, 33.06], [-7.82, 5.53, 31.78], [-7.43, 3.79, 30.49], [-6.13, 4.96, 29.41], [-7.81, 5.54, 27.12], [-6.13, 4.95, 24.84], [-7.44, 3.78, 23.76], [-7.84, 5.51, 22.47], [-6.14, 4.93, 21.22], [-7.43, 3.79, 20.04], [-8.75, 2.61, 36.39], [-8.35, 0.89, 34.14], [-7.04, 2.05, 33.06], [-8.73, 2.63, 31.78], [-8.34, 0.89, 30.49], [-7.04, 2.05, 29.41], [-8.72, 2.64, 27.12], [-7.05, 2.05, 24.84], [-8.34, 0.88, 23.76], [-8.74, 2.63, 22.46], [-7.03, 2.06, 21.17], [-8.31, 0.86, 20.17], [-11.73, 2.03, 36.39], [-11.33, 0.31, 34.14], [-10.03, 1.47, 33.06], [-11.72, 2.05, 31.78], [-11.33, 0.31, 30.49], [-10.02, 1.47, 29.41], [-11.71, 2.06, 27.12], [-10.03, 1.47, 24.84], [-11.34, 0.31, 23.76], [-11.74, 2.05, 22.45], [-10.04, 1.44, 21.21], [-11.35, 0.31, 20.08], [-12.64, -0.87, 36.39], [-4.45, 4.37, 34.14], [-10.94, -1.43, 33.06], [-12.63, -0.85, 31.78], [-4.44, 4.37, 30.49], [-10.93, -1.43, 29.41], [-12.62, -0.85, 27.12], [-10.94, -1.43, 24.84], [-4.45, 4.37, 23.77], [-12.64, -0.85, 22.48], [-10.94, -1.41, 21.22], [-4.41, 4.41, 20.14], [-5.76, 3.19, 36.39], [-5.36, 1.47, 34.14], [-4.06, 2.63, 33.06], [-5.74, 3.21, 31.78], [-5.35, 1.47, 30.49], [-4.05, 2.63, 29.41], [-5.74, 3.22, 27.12], [-4.06, 2.63, 24.84], [-5.37, 1.46, 23.76], [-5.76, 3.21, 22.47], [-4.08, 2.66, 21.22], [-5.35, 1.51, 20.06], [-9.66, -0.29, 36.39], [-9.26, -2.02, 34.14], [-7.95, -0.85, 33.06], [-9.64, -0.27, 31.78], [-9.25, -2.01, 30.49], [-7.95, -0.85, 29.41], [-9.63, -0.27, 27.12], [-7.96, -0.85, 24.84], [-9.25, -2.02, 23.77], [-9.64, -0.27, 22.48], [-7.94, -0.88, 21.2], [-9.29, -2.02, 20.1]], "largest_force_eV_per_A": 0.031}, "run_times": ["structure search with the learned potential PET-MAD and D3 (240 atoms): 801 s on 16 vCPUs (AMD EPYC).", "r²SCAN+rVV10 relaxation of a slab in our DFT code, 7 runs (96 to 240 atoms): 97 to 789 s each on 16 vCPUs (AMD EPYC).", "r²SCAN+rVV10 single point of a slab in our DFT code, 3 runs (240 atoms): 481 to 750 s each on 60 vCPUs (AMD EPYC, Intel Xeon).", "r²SCAN+rVV10 single point of a slab in our DFT code, 4 runs (96 to 144 atoms): 82 to 203 s each on 16 vCPUs (AMD EPYC, Intel Xeon)."]}